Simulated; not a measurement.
{"formula": "BaSc2F8", "space_group": "C2/m", "property": "effective masses", "method": {"name": "r²SCAN without spin–orbit coupling or phonons, as the bare bands' conductivity masses, averaged over each edge's carriers at 300 K", "program": "The DFT code and BoltzTraP2 26.3.1"}, "notes": ["A carrier's mass is the harmonic mean over directions.", "The distance to the next band is the least at one k-point, among the states within 0.1 eV of the edge.", "Values are capped at 50 mₑ. A heavier mass is only rough, and the interpolation's noise can make it far too light.", "Coordinates of k are in the reciprocal axes of the conventional cell.", "The remaining notes are on the crystal's structure and ground state.", "The gap of a halide in r²SCAN is typically 25 to 35% too narrow, by our tests."], "caution": "Some of these results are doubtful; see the notes after them.", "structure": {"cell": {"a": 6.61, "b": 10.093, "c": 4.097, "beta": 98.14}, "sites": [["Ba", "2a", 0, 0, 0], ["Sc", "4h", 0, 0.3265, 0.5], ["F", "4g", 0, 0.2697, 0], ["F", "4i", 0.4043, 0, 0.2348], ["F", "8j", 0.1893, 0.1429, 0.5566]], "relaxed_in": "r²SCAN", "starting_structure": "a calculated one from the Alexandria database"}, "values": {"electron_mass_mₑ": 6.1, "electron_masses_by_direction_mₑ": {"at 12° from c": 2.6, "at 12° from the normal to the bc plane": 11, "along b": "over 50"}, "electron_density_of_states_mass_mₑ": 11, "effective_density_of_conduction_states_at_300_K_per_cm3": 9.7e+20, "conduction_bottom_at": "near k = (0, 0.43, 0)", "distance_to_the_next_conduction_band_eV": 0.02, "hole_mass_mₑ": 16, "hole_masses_by_direction_mₑ": {"along b": 12, "at 11° from a": 17, "at 11° from the normal to the ab plane": 28}, "hole_density_of_states_mass_mₑ": 17, "effective_density_of_valence_states_at_300_K_per_cm3": 1.8e+21, "valence_top_at": "zone-boundary point k = (0, 1, 0)", "distance_to_the_next_valence_band_eV": 0.29}, "ground_state": {"method": "r²SCAN", "program": "dft", "energy_above_hull_meV_per_atom": 16, "magnetic_order": "none"}, "notes_on_the_results": {"notes": ["The conduction band comes within 0.02 eV of its bottom at the zone-boundary point k = (0, 1, 0) too.", "Electrons, whose edge lies at a point near k = (0, 0.43, 0): 2.56 mₑ at 12° from c, 10.8 at 12° from the normal to the bc plane and 110 along b, with a harmonic mean of 6.09. Their band comes within 0.02 eV of that edge at the zone-boundary point k = (0, 1, 0), where the gap counts as direct. Their density-of-states mass, with all bands and valleys, is 11.4 mₑ. At the edge's own wavevector, the next band lies 0.23 eV higher. Among the states within 0.1 eV of the edge, that vertical distance falls to about 0.02 eV.", "HSE06 puts the conduction bottom at Γ, so the electrons' masses may differ from these."], "on_the_method": {"known_error": "We have no test on bands as narrow as its electrons' and holes', whose masses depend strongly on the functional, and whose real carriers often hop as small polarons."}}, "run_times": {"this_property": ["r²SCAN single point with band energies, 3 runs (11 atoms, 80 k-points): from 7 s (bands at 9 k-points) to 17 s (bands at 128 k-points) on 4 vCPUs (AMD EPYC), summing to 31 s.", "r²SCAN single point with band energies, 3 runs (11 atoms, 80 k-points): from 7 s to 13 s (both of those: bands at 320 k-points) on 16 vCPUs (AMD EPYC), summing to 30 s.", "BoltzTraP2, band interpolation and Boltzmann transport (11 atoms, 5 bands, 392 irreducible k-points): 10 s on 4 vCPUs (AMD EPYC).", "Together these used 11 vCPU-minutes."]}}